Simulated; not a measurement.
{"formula": "Li4MnAlO6", "space_group": "C2", "property": "orbital make-up of the electronic states", "method": {"name": "r²SCAN+U (U = 1.7 eV on Mn), with Löwdin's projections of the states", "program": "our DFT code", "known_error": "In our tests on eleven compounds of Cr to Ni, VASP's U, which acts on other orbitals than our DFT code's, gave the d states 1 to 9 points more of the valence edge, in one made the lowest empty state another band's, and moved the d states' centre up by up to 0.4 eV and the anion's p down by up to 0.6 in the five where those were compared, while another choice of orbitals often changes a share by 10 to 60% of itself."}, "notes": ["Our DFT code projects the states on free atoms' orbitals, made orthogonal by Löwdin's method, and our own script averages over energy, so counts and shares are approximate.", "A shell's centre is the mean energy of the middle 80% of its filled states, over all its element's atoms, and its marks are the means around their 10% and 90% points. Its count includes its share of the bonds, so a formally empty shell has one too.", "What a shell has below the lowest energy that is counted, as in the 2s bands of N, O and F, is left out, so its count can be short.", "Energies are from the Fermi level, and states are counted down to −12 eV. A shell may have gaps between its marks, so its centre is a mean and needn't be a level. Weight in a distant band can pull a mark far out, and the centre too.", "The U lowers the filled states of the shell that it acts on and raises the empty ones, so these figures depend on its size.", "Densities of states are of both spins, and are converged to about 5%, except beside narrow peaks and in dips. Those at the Fermi level are averaged over about 0.1 eV, so beside a steep edge they take in its tail.", "The rest of the states lies in shells that aren't named, such as most elements' outer s, or in no orbital, as between the atoms. Most metals' empty p shells aren't projected on, so their neighbours' counts and shares take in part of that weight.", "The remaining notes are on the crystal's structure and ground state.", "r²SCAN+U can choose the wrong magnetic order, or give one to a crystal that really has none."], "caution": "The crystal's structure or ground state is in some doubt; see the notes after the results.", "structure": {"cell": {"a": 4.881, "b": 8.502, "c": 4.986, "beta": 109.58}, "sites": [["Li", "2a", 0, 0, 0], ["Li", "2a", 0, 0.3149, 0], ["Li", "2a", 0, 0.6607, 0], ["Li", "2b", 0, 0.1554, 0.5], ["Mn", "2b", 0, 0.8251, 0.5], ["Al", "2b", 0, 0.4929, 0.5], ["O", "4c", 0.2182, 0.6575, 0.7275], ["O", "4c", 0.2462, 0.4777, 0.2761], ["O", "4c", 0.2461, 0.8358, 0.2781]], "relaxed_in": "r²SCAN+U (U = 1.7 eV on Mn)", "starting_structure": "a calculated one from the Open Quantum Materials Database"}, "values": {"filled_shells": {"Mn 3d": {"electrons_per_atom": 4.8, "centre_eV": -3.65, "lower_mark_eV": -5.4, "upper_mark_eV": -1.0}, "Al 3p": {"electrons_per_atom": 0.6, "centre_eV": -3.66, "lower_mark_eV": -5.0, "upper_mark_eV": -1.4}, "O 2p": {"electrons_per_atom": 5.1, "centre_eV": -2.24, "lower_mark_eV": -4.6, "upper_mark_eV": -0.5}}, "states_at_the_fermi_level_per_eV_per_atom": 0.39, "mean_states_per_eV_per_atom_in_ranges_from_the_fermi_level": {"−1.5 to 0 eV": 0.76, "−0.3 to 0 eV": 0.34, "0 to 0.3 eV": 0.27, "0 to 1.5 eV": 0.056}, "shares_at_the_fermi_level_percent": {"O 2p": 88, "Mn 3d": 10, "the rest": 2}, "states_at_the_fermi_level_per_eV_per_atom_of_its_element": {"Mn 3d": 0.48, "Al 3p": 0.005, "O 2p": 0.69}}, "ground_state": {"method": "r²SCAN+U", "program": "our DFT code", "energy_above_hull_meV_per_atom": 60, "magnetic_order": "ferromagnetic"}, "notes_on_the_results": {"notes": ["Within 1.5 eV of the Fermi level the density of states, per eV and atom and averaged over about 0.1 eV, is highest (0.99) at −1.25 eV. It stays above half of that from −2.03 to −0.33 eV, which reaches beyond those 1.5 eV. Within 1.5 eV of the Fermi level it is lowest (0.000) at the upper end of that range.", "The remaining notes are on the crystal's structure and ground state.", "The electrons with a U may settle in several states, and this is the lowest that a search found in this cell.", "The ground state's Fermi level lies about 0.4 eV below a gap of about 2.7 eV, with 1 hole between them for every 12 atoms.", "The crystal comes out as a metal with its U, which suits insulators: a U favours moments, and an order of charges or orbitals that would open a gap can be missed."]}, "run_times": {"this_property": ["Our DFT code, r²SCAN+U single point with density of states (12 atoms, 648 k-points, 3,584-point k-mesh for the density of states, spin-polarised): 2.6 min on 16 vCPUs (Intel Xeon)."]}}